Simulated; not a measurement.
{"formula": "RuS2", "space_group": "Pa-3", "property": "a structure, formation energy and energy above competing phases from up to four learned potentials", "method": {"name": "a look by learned potentials, starting from the crystal as relaxed in r²SCAN", "program": "UPET 0.3.1; MACE 0.3.16; ASE 3.30", "run_in": "the learned potential PET-MAD", "as_run": ["Learned potentials relaxed the crystal again, with its symmetry kept, so the structure and all values here come from their relaxations and not from DFT's. They give no moments and no gap. This is PET-MAD's structure."], "in_general": "Up to four learned potentials, and not DFT, relax the crystal, its elements and its likeliest competing phases: PET-MAD 1.6 and PET-OMATPES, which learned r²SCAN, and PET-OMat and MACE-MPA-0, which learned PBE. The first that suits it gives the values. None has dispersion or tells magnetic orders apart. For nine in ten dense, nonmagnetic crystals, volume was within 1% of r²SCAN's, and energy above competing phases within 25 meV per atom. ASE relaxes each structure, and our own scripts compare their energies. A gas is taken as a solid, with a fixed correction to r²SCAN's gas in the potentials that learned that functional."}, "notes": ["potential | learned from | space group | volume (Å³ per atom) | formation energy (eV per atom) | height above the lowest mixture (meV per atom) | height above the formula's lowest other listed structure (meV per atom)", "Fixed settings of the potentials' relaxations of a crystal and its competing phases, unless a run says otherwise: BFGS moves the atoms and the cell together, in steps of up to 0.15 Å, until the forces are under 0.003 eV/Å or ten energies in a row lie within 0.04 meV per atom. It stops after 300 steps, or fewer in a cell of over 20 atoms, and has then settled only if its energy moved by under 2 meV per atom in the last fifth of those steps."], "structure": {"cell": {"a": 5.632}, "sites": [["Ru", "4a", 0, 0, 0], ["S", "8c", 0.3878, 0.3878, 0.3878]], "relaxed_in": "r²SCAN", "starting_structure": "a measured one from the Crystallography Open Database"}, "values": {"volume_in_a_learned_potential_at_its_own_relaxed_structure_in_Å³_per_atom": 14.99, "formation_energy_in_a_learned_potential_at_its_own_relaxed_structures_in_eV_per_atom": -0.688, "energy_above_competing_phases_in_a_learned_potential_at_its_own_relaxed_structures_in_meV_per_atom": -422}, "notes_on_the_results": {"notes": ["Learned potentials relaxed the crystal again, with its symmetry kept, so the structure and all values here come from their relaxations and not from DFT's. They give no moments and no gap. This is PET-MAD's structure.", "Relaxed RuS₂: space group Pa-3, 12 atoms in the primitive cell, 14.99 Å³ per atom, 6.10 g/cm³", "{\"group\": \"Pa-3\", \"cell\": {\"a\": 5.645}, \"sites\": [[\"Ru\", \"4a\", 0, 0, 0], [\"S\", \"8c\", 0.3878, 0.3878, 0.3878]]}", "Neighbours: Ru has 6 S at 2.37 Å [RuS₆ octahedron, angles 86 to 94°]. S has 1 S at 2.19 Å and 3 Ru at 2.37 Å. The shortest Ru–Ru distance is 3.99 Å.", "PET-MAD | r²SCAN | Pa-3 | 14.99 | −0.688 | −422 | −17", "PET-OMATPES | r²SCAN | Pa-3 | 14.87 | −0.679 | −410 | −31", "PET-OMat | PBE | Pa-3 | 15.03 | −0.542 | −300 | −34", "MACE-MPA-0 | PBE | Pa-3 | 15.32 | −0.550 | −330 | −49", "Each potential's energies are on its own scale. It relaxed the elements too, and the listed phases that were likeliest to compete: one compound of another formula and one other structure of this formula. In PET-MAD the energy above these competing phases is −422 meV per atom, which is the height above the mixture.", "In each potential, the lowest mixture is 67% RuS (structure by analogy, space group P4/nmm) and 33% elemental S (space group Fddd), by atoms. In each potential, the formula's lowest other listed structure is RuS₂ (structure by analogy, space group Pnnm).", "Relaxing the crystal took 3 steps in PET-MAD, 5 steps in PET-OMATPES (from PET-MAD's result), 5 steps in PET-OMat and 4 steps in MACE-MPA-0."]}, "run_times": {"this_calculation": ["The learned potentials MACE-MPA-0, PET-MAD, PET-OMat and PET-OMATPES, relaxation in each, 7 runs: from 19 s (4 atoms) to 1.9 min (32 atoms) on 4 vCPUs, summing to 4.0 min."]}}